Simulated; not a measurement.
{"formula": "Ag2MgSnSe4", "space_group": "I-4", "property": "spin–orbit splittings at the band edges", "method": {"name": "r²SCAN with spin–orbit coupling", "program": "dft", "known_error": "In our tests on 11 semiconductors with no atom heavier than tellurium, r²SCAN's split-off energies were typically 5% under the measured ones (in Carrier and Wei, arXiv:cond-mat/0403409), while its gaps are usually too narrow, and its spin splittings have had only one test against measurement (Sakano et al., arXiv:1205.3005)."}, "notes": ["The bands, and so the gap, were made self-consistent with spin–orbit coupling, with no atom moved.", "Coordinates of k are in the reciprocal axes of the conventional cell.", "The remaining notes are on the crystal's structure and ground state.", "r²SCAN+rVV10 puts Cu's and Ag's filled d levels too high, so such a compound's gap is typically 0.6 to 1.1 eV too narrow, and can close."], "caution": "Some of these results are doubtful; see the notes after them.", "values": {"r²SCAN_gap_without_the_coupling_eV": 0.77, "r²SCAN_gap_with_the_coupling_eV": 0.73, "valence_top_at": "near k = (0.02, 0, 0)", "conduction_bottom_at": "Γ", "valence_split_off_energy_eV": 0.2, "valence_spin_splitting_meV": 11, "valence_spin_splitting_coefficient_α_eV_Å": 0.24, "conduction_spin_splitting_meV": 0, "conduction_spin_splitting_coefficient_α_eV_Å": "under 0.05"}, "structure": {"cell": {"a": 6.074, "c": 11.695}, "sites": [["Ag", "2a", 0, 0, 0], ["Ag", "2c", 0, 0.5, 0.25], ["Mg", "2b", 0, 0, 0.5], ["Sn", "2d", 0, 0.5, 0.75], ["Se", "8g", 0.2378, 0.2527, 0.6245]], "relaxed_in": "r²SCAN+rVV10", "starting_structure": "a calculated one from the Alexandria database"}, "ground_state": {"method": "r²SCAN+rVV10", "program": "dft", "energy_above_hull_meV_per_atom": 19, "magnetic_order": "none"}, "notes_on_the_results": {"notes": ["r²SCAN's gap with the coupling, 0.73 eV, is well under HSE06's with spin–orbit coupling, 1.25, which can make the spin splittings many times too large.", "Without the coupling, the valence edge at Γ has three levels within 183 meV. With it, the second pair of levels there lies 145 meV lower than the first, and the third 308 meV lower. That fits one threefold level which the crystal field has split, with a split-off energy of 196 meV, though the levels' orbitals weren't examined.", "Without the coupling, the conduction edge isn't a threefold level that lies clear of the other bands, so it gets no split-off energy.", "Spins at the valence edge: the band's two branches lie 11 meV apart. The edge lies 0.022 Å⁻¹ from Γ, where time reversal makes them meet, and 2.5 meV higher than the band there. Near Γ they part by 2αk, with a linear coefficient α of 0.24 eV Å across [0 0 1] and next to nothing along it. The spins turn the opposite way to k as k goes round the point, in Dresselhaus's pattern. Their component along any one axis makes up at most 50% of their squared length, with each direction of k weighted by its splitting squared.", "Spins at the conduction edge: the band's two branches lie within 1 meV of each other. Near Γ they have no splitting that is linear in k, or one with a coefficient under 0.05 eV Å."]}, "run_times": {"this_property": ["r²SCAN single point, 2 runs (8 atoms): 6 s (4×4×4 k-mesh) and 12 s (200 k-points) on 4 vCPUs (AMD EPYC).", "r²SCAN single point with band energies, 2 runs (8 atoms, 5×5×5 k-mesh): 10 s (bands at 3 k-points) and 27 s (bands at 97 k-points) on 4 vCPUs (AMD EPYC).", "r²SCAN+SOC single point with band energies (8 atoms, 75 k-points, with a search for the band edges): 58 s on 16 vCPUs (AMD EPYC).", "Together these used 19 vCPU-minutes."]}}